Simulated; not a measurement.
{"formula": "SrAgSeF", "space_group": "P4/nmm", "property": "band gap", "method": {"name": "HSE06, without phonons or spin–orbit coupling, but for the values that name the coupling", "program": "dft", "known_error": "In our tests on 80 compounds of Cu or Ag, HSE06 missed the measured gap by 0.35 eV on average, and was usually too narrow."}, "structure": {"origin_choice": 2, "cell": {"a": 4.159, "c": 9.329}, "sites": [["Ag", "2a", 0.75, 0.25, 0], ["Sr", "2c", 0.25, 0.25, 0.3523], ["Se", "2c", 0.25, 0.25, 0.8025], ["F", "2b", 0.75, 0.25, 0.5]], "relaxed_in": "r²SCAN", "starting_structure": "a calculated one, made by putting other elements into a structure from the Materials Project or the Crystallography Open Database and relaxing it with the learned potential PET-OMat"}, "values": {"band_gap_eV": 2.06, "gap_type": "direct", "valence_top_at": "Γ", "conduction_bottom_at": "Γ", "least_direct_gap_eV": 2.06, "band_gap_with_spin_orbit_eV": 1.98}, "ground_state": {"method": "r²SCAN", "program": "dft", "energy_above_hull_meV_per_atom": 0, "band_gap_eV": 1.55, "magnetic_order": "none"}, "notes_on_the_results": {"notes": ["The gap with spin–orbit coupling is HSE06's, less the 0.08 eV that the coupling takes from the gap in r²SCAN on this structure."]}, "run_times": {"this_property": ["HSE06 single point (8 atoms, 64 k-points): 20 s on 16 vCPUs (Intel Xeon).", "r²SCAN+SOC single point with band energies (8 atoms, 64 k-points, with a search for the band edges over many further k-points): 9 s on 16 vCPUs (AMD EPYC).", "Together these used 7.7 vCPU-minutes.", "Of these, the runs added for a study of the band edges with spin–orbit coupling (methods run: r²SCAN+SOC) used 2.4 vCPU-minutes.", "A calculation may also rest on runs that weren't added for it."]}}